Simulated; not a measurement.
{"film": "amorphous In–Ga–Zn oxide (In:Ga:Zn = 5:1:3)", "defect": "one H in an oxygen vacancy", "method": "Plane-wave PAW DFT in VASP 6.6.1, with the potentials In_d, Ga_d_GW, Zn, O and H, at 450 eV, in a periodic amorphous cell of about 72 metal atoms, made self-consistent at the one k-point (¼, ¼, ¼). Each run begins with a rough one in PBEsol, which in a charged cell gives a BRMIX warning, as it starts from neutral atoms. Every run is a single point at a structure that r²SCAN relaxed in our DFT code, in a cell that a learned potential had quenched. A defect's structure is a minimum from a search about one site. It needn't be the lowest there, nor its charge the stable one. The cell has one defect for about 100 O, and a uniform background cancels any charge. Its O are matched to the perfect film's by the least movement, which also names any vacant site, and a distance from the defect is from the nearest of that site and its H. r²SCAN and LAK are meta-GGAs, and HSE06 is a screened hybrid. A quadrupole coupling, as NMR sees it, is C_Q = eQV_zz/h, where V_zz is the largest principal value in size of the electric field gradient at the nucleus, with the atoms at rest and no spin. η is that tensor's asymmetry, from 0 to 1, and near 1 the sign of C_Q means little. Q is 2.85783 for ²H, −25.58 for ¹⁷O, 772 for ¹¹⁵In, 107 for ⁷¹Ga and 122 for ⁶⁷Zn, in mb (Pyykkö, Mol. Phys. 116, 1328, 2018), the last good to 8%. The cores are frozen, so their polarisation is left out. The atoms described are any H, any hydroxyl's O, the nearest metal to any H on metal and, where electrons are trapped, the nearby metal or pair of metals whose spheres gain most s electrons in r²SCAN. Beside an H, those must also match the metals that hold the electrons in our DFT code. If that leaves no O or no metal, the most changed one is added, which is that within 4 Å whose 1s level the defect moves most, up or down. In, Ga and Zn count as bonded to O within 2.65, 2.35 and 2.5 Å, and to H within 2.45, 2.2 and 2.25, and H to O within 1.3.", "film's_making": "The film is modelled by 6 cubic, periodic and stoichiometric cells of 168 atoms, with no surface and no hydrogen of their own. A learned potential cooled each from a melt, at 10 K/ps from 1,900 to 700 K, at no pressure. 2 more of this film's cells were dropped for beginning to crystallise. r²SCAN relaxed the cells to zero pressure, though a cube keeps a shear stress of about 1 GPa, and aged them: it put a vacancy (neutral, and +2) or a proton at each O, or a hydride beside each metal atom, relaxed, undid that and relaxed again, and kept any form that was over 0.04 eV lower with no O–O or metal–metal bond. A wider search can still find lower ones. A sputtered or ALD film isn't made so, and its structure may differ.", "known_errors": "Against PySCF's r²SCAN with all electrons in 11 small molecules, the gradients at In, Ga and Zn were on average 10 to 12% too small with the usual potentials, and 2 to 4% with semicore ones, which free the next s and p shells. With either they were about 4% too small at O, and 3% too large at H. In four cells of amorphous InGaZnO₄, semicore potentials raised In's by 10%, Ga's by 9% and Zn's by 4%. No value here is corrected for that. In five defects' cells with the usual potentials, a cutoff of 600 eV or four k-points moved an element's in r²SCAN by under 1% on average. No larger cell was tried, and no second code has repeated a film.", "lab_check": "Against seven measured couplings of Zn, Ga and O in crystalline oxides and hydroxides, r²SCAN's median miss was 20%, which misses our bar of 15%, LAK's 20% and HSE06's 18%. r²SCAN's were 20 to 26% too small at three Ga, 43% at the one Zn, and up to 17% too large at three O. With semicore potentials, which we tried afterwards, its median miss was 18%. We found none at In or H, or in a film.", "series": "Quadrupole couplings: single H atoms in oxygen vacancies in amorphous In–Ga–Zn oxide (In:Ga:Zn = 5:1:3)", "cell": {"name": "cell 2, site 135", "atoms_with_no_defect": "In40 Ga8 Zn24 O96", "side_Å": 12.97, "film's_density_g/cm³": 6.31}, "charge": "−1", "hydrogen_is": "H on metal", "metals_about_the_vacant_site_in_the_perfect_film": "In4", "atoms_within_4_Å_of_the_defect_or_described_below,_by_their_numbers_in_this_cell,_xyz_in_Å": "the vacant site: -1.24 1.21 -0.28; H 167: 0.00 0.00 0.00; In 31: -1.56 0.61 -1.87; Zn 66: 0.47 -1.38 -0.99; In 15: -1.77 2.89 -0.07; In 27: 1.16 1.42 0.12; In 1: -2.38 0.34 1.35; O 135: -1.80 -1.42 0.37; O 126: 0.49 1.77 -1.98; O 161: 2.10 -0.45 -1.37; O 107: 2.13 0.14 1.55; O 156: 0.19 3.23 0.81; O 79: -0.59 0.82 2.51; O 134: -2.56 2.49 1.89; O 75: -0.67 -1.19 -2.56; Ga 40: 0.88 -0.24 2.86; O 104: 0.73 -2.96 0.18; Zn 64: -0.81 -2.64 1.51; O 123: -3.39 -0.47 -2.09; Zn 68: -0.51 3.22 -2.81; O 112: -1.95 1.99 -3.47; O 86: -3.54 3.61 -1.11; O 111: -0.90 4.50 -1.33; O 122: 0.05 -1.89 3.08; In 32: 2.01 0.81 -3.11; O 82: -4.73 0.00 0.61; Zn 58: 2.45 -2.79 0.93; In 29: -2.73 -2.40 -1.26; O 110: 3.11 2.29 -0.08", "about_this_form": ["A wider search in r²SCAN has since found a lower form at this site and charge.", "In r²SCAN this form's highest filled level lies over the conduction edge or within 0.3 eV of it, so in a larger cell the band may take its electrons.", "Its H is bonded as at charge +1, and metals nearby trap the two further electrons. Except in Ga-rich films with no In, such forms nearly always lie over their site's form at +1 in HSE06, even with the Fermi level at the conduction edge."], "nuclei": [{"nucleus": "²H of atom 167", "is": "an H on metal", "neighbours_(and_how_many_O_each_metal_has)": "Zn at 1.77 Å (3 O), In at 1.84 Å (5 O); nearest O at 2.33 and 2.55 Å", "C_Q_MHz": {"r²SCAN": 0.043, "LAK": 0.044, "HSE06": 0.045}, "η": {"r²SCAN": 0.51, "LAK": 0.51, "HSE06": 0.48}}, {"nucleus": "¹⁷O of atom 161", "is": "the most changed O within 4 Å", "neighbours_(and_how_many_O_each_metal_has)": "Zn at 1.92 Å (3 O), In at 2.08 Å (5 O), In at 2.15 Å (5 O), In at 2.57 Å (5 O)", "from_the_defect_Å": 2.55, "in_the_perfect_film": "Zn at 1.92 Å (4 O), In at 2.13 Å (5 O), In at 2.23 Å (5 O), In at 2.48 Å (6 O)", "moved_from_there_Å": 0.27, "in_the_perfect_film_in_r²SCAN": {"C_Q_MHz": 2.79, "η": 0.55}, "C_Q_MHz": {"r²SCAN": 2.59, "LAK": 2.39, "HSE06": 2.72}, "η": {"r²SCAN": 0.15, "LAK": 0.15, "HSE06": 0.19}}, {"nucleus": "⁶⁷Zn of atom 66", "is": "the nearest metal to an H on metal", "neighbours": "O at 1.92, 1.95 and 1.98 Å; H at 1.77 Å; nearest metal In at 2.98 Å", "from_the_defect_Å": 1.76, "in_the_perfect_film": "O at 1.92, 1.95, 1.96 and 2.18 Å; nearest metal Zn at 2.97 Å", "moved_from_there_Å": 0.21, "in_the_perfect_film_in_r²SCAN": {"C_Q_MHz": 33.3, "η": 0.26}, "C_Q_MHz": {"r²SCAN": 19.2, "LAK": 19.1, "HSE06": 19.3}, "η": {"r²SCAN": 0.06, "LAK": 0.06, "HSE06": 0.06}}, {"nucleus": "¹¹⁵In of atom 15", "is": "a metal with a share of the trapped electrons", "neighbours": "O at 2.15, 2.18, 2.18 and 2.22 Å; nearest metal In at 2.90 Å", "from_the_defect_Å": 1.77, "in_the_perfect_film": "O at 2.10, 2.11, 2.12, 2.12 and 2.17 Å; nearest metal In at 3.03 Å", "moved_from_there_Å": 0.41, "s_electrons_gained_in_r²SCAN": 0.08, "in_the_perfect_film_in_r²SCAN": {"C_Q_MHz": 276, "η": 0.28}, "C_Q_MHz": {"r²SCAN": 117, "LAK": 111, "HSE06": 118}, "η": {"r²SCAN": 0.13, "LAK": 0.18, "HSE06": 0.11}}, {"nucleus": "¹¹⁵In of atom 31", "is": "a metal with a share of the trapped electrons", "neighbours": "O at 2.12, 2.13, 2.15 and 2.36 Å; nearest metal In at 2.90 Å", "from_the_defect_Å": 1.72, "in_the_perfect_film": "O at 2.07, 2.07, 2.11, 2.13 and 2.31 Å; nearest metal Zn at 3.00 Å", "moved_from_there_Å": 0.46, "s_electrons_gained_in_r²SCAN": 0.07, "in_the_perfect_film_in_r²SCAN": {"C_Q_MHz": -169, "η": 0.51}, "C_Q_MHz": {"r²SCAN": -187, "LAK": -199, "HSE06": -198}, "η": {"r²SCAN": 0.46, "LAK": 0.41, "HSE06": 0.43}}], "other_atoms_within_4_Å": {"columns": "the atom (and its neighbours), its distance from the defect in Å, C_Q in MHz in the perfect film in r²SCAN, the same here in r²SCAN, LAK and HSE06, and η here in r²SCAN", "rows": ["In 27 (5 O and 1 H, was 6 O) 1.84 -158 227 225 237 0.65", "In 1 (5 O) 2.18 -278 193 193 203 0.07", "O 135 (In2Zn, was In2Zn2) 2.33 1.83 4.73 4.50 4.88 0.42", "O 126 (In3Zn) 2.49 1.76 1.88 1.78 2.05 0.45", "O 107 (InGaZn) 2.64 4.90 -4.54 -4.34 -4.63 0.90", "O 156 (In3Zn) 2.70 2.89 -3.51 -3.33 -3.67 0.96", "O 79 (InGaZn) 2.70 4.53 4.64 4.34 4.83 0.32", "O 134 (In3Zn) 2.84 2.55 2.65 2.41 2.80 0.33", "O 75 (In2Zn) 2.90 4.53 4.48 4.27 4.66 0.93", "Ga 40 (4 O) 3.00 10.6 -11.3 -11.1 -11.5 0.96", "O 104 (GaZn3) 3.06 -1.59 -1.48 -1.41 -1.56 0.84", "Zn 64 (4 O) 3.15 17.9 15.7 16.0 16.2 0.47", "O 123 (In3Zn) 3.27 2.04 1.75 1.67 1.78 0.62", "Zn 68 (4 O) 3.31 16.8 14.4 14.7 14.7 0.89", "O 112 (In3Zn) 3.36 -1.29 1.32 1.25 1.45 0.57", "O 86 (In4, was In3) 3.42 3.91 3.03 2.88 3.12 0.82", "O 111 (In2Zn2) 3.46 -1.80 1.77 1.69 -1.81 0.98", "O 122 (GaZn2) 3.61 5.11 5.27 4.93 5.40 0.46", "In 32 (5 O) 3.79 117 115 114 124 0.44", "O 82 (In2Zn2, was InZn2) 3.80 2.62 -1.33 -1.27 -1.42 0.84", "Zn 58 (3 O, was 4 O) 3.83 41.7 45.9 46.6 46.6 0.64", "In 29 (5 O) 3.84 -177 -219 -216 -231 0.64", "O 110 (In2Zn2) 3.86 3.02 2.82 2.64 2.99 0.47"]}, "run_times": ["r²SCAN ground state, with core levels and field gradients, in VASP, 2 runs (168 atoms): 549 to 593 s each on 16 vCPUs (AMD EPYC, Intel Xeon).", "LAK ground state, with core levels and field gradients, in VASP (168 atoms): 614 s on 16 vCPUs (AMD EPYC).", "HSE06 ground state, with core levels and field gradients, in VASP (168 atoms): 2,508 s on 16 vCPUs (Intel Xeon)."]}